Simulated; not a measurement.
{"formula": "Pd8Pt2Ga", "space_group": "C2/m", "property": "relaxed structure and formation energy", "method": {"name": "r²SCAN", "program": "dft", "known_error": "On alloys and other crystals with few anions or none in our tests, it missed measured formation enthalpies by 0.05 eV per atom and volumes by 1.5% on average. Its competing phases and elements may have used any of our builds. Put on one zero, their energies agreed within 0.13 meV per atom in nine of ten, but about one magnetic run in fifty ended in another state."}, "notes": ["A learned potential took the relaxation's first steps, and DFT finished it. No distortion of lower symmetry was looked for, except any that an order of spins or orbitals brings, so the crystal may be unstable against one.", "The values with spin–orbit coupling rest on a further run, with no atom moved. All the others leave it out.", "The hull is built from a list of measured and predicted phases of these elements, in the same method. Most of those were relaxed by a learned potential and then loosely by DFT, which in a few left the potential's cell as it was.", "In our tests the cohesive energies of 22 transition metals missed by 0.4 eV per atom on average, and a compound carries its elements' errors in proportion.", "The states at the Fermi level are averaged over about 0.1 eV.", "A label such as Pd1 counts that element's sites, in the structure's order.", "The formation energy is relative to fcc Pd (ferromagnetic in r²SCAN, unlike the real metal; the moments lower that metal by about 10 meV per Pd atom), fcc Pt and α-Ga.", "Our list of phases has no other structure of this formula, so none was compared."], "values": {"formation_energy_eV_per_atom": -0.198, "energy_above_hull_meV_per_atom": 10, "cohesive_energy_eV_per_atom": 4.47, "band_gap_eV": 0.0, "states_at_fermi_level_per_eV_per_atom": 1.26, "unenhanced_sommerfeld_coefficient_mJ_per_K2_per_mol_of_atoms": 2.97, "density_g_per_cm3": 13.34, "volume_Å3_per_atom": 14.84, "magnetic_order": "none", "formation_energy_with_spin_orbit_eV_per_atom": -0.201, "band_gap_with_spin_orbit_eV": 0.0, "states_at_fermi_level_with_spin_orbit_per_eV_per_atom": 1.17, "dimensions_of_bonding": 3, "is_polar": false, "nearest_neighbours_Å": {"Pd–Ga": 2.69, "Pd–Pd": 2.69, "Pt–Pt": 2.75}, "neighbours": {"Pd1": "1 Ga at 2.69 Å, 8 Pd at 2.73 to 2.81 Å and 3 Pt at 2.77 Å [cuboctahedron]", "Pd2": "1 Ga at 2.74 Å, 8 Pd at 2.74 to 2.80 Å and 3 Pt (2 at 2.77 and 1 at 2.79 Å) [cuboctahedron]", "Pd3": "7 Pd at 2.69 to 2.79 Å, 2 Ga at 2.74 Å and 3 Pt (1 at 2.76 and 2 at 2.82 Å) [cuboctahedron]", "Pd4": "9 Pd at 2.69 to 2.81 Å, 2 Ga at 2.74 Å and 1 Pt at 2.76 Å [cuboctahedron]", "Pt": "2 Pt at 2.75 Å and 10 Pd at 2.76 to 2.82 Å [cuboctahedron]", "Ga": "12 Pd (2 at 2.69 and 10 at 2.74 Å) [cuboctahedron]"}, "shortest_distances_of_other_pairs_Å": {"Ga–Ga": 3.92, "Pt–Ga": 3.94}, "lowest_mixture_of_other_formulas": [{"formula": "Pd5Ga", "space_group": "Pnma", "share_of_atoms": 0.545, "formation_energy_eV_per_atom": -0.351, "structure_is_by_analogy": true}, {"formula": "Pd5Pt3", "space_group": "R-3m", "share_of_atoms": 0.364, "formation_energy_eV_per_atom": -0.035, "structure_is_from": "Alexandria"}, {"formula": "PdPt", "space_group": "R-3m", "share_of_atoms": 0.091, "formation_energy_eV_per_atom": -0.04, "structure_is_from": "the Materials Project"}], "energy_above_that_mixture_meV_per_atom": 10}, "structure": {"cell": {"a": 14.055, "b": 3.919, "c": 6.141, "beta": 105.14}, "sites": [["Pd", "4i", 0.0893, 0, 0.4444], ["Pd", "4i", 0.1802, 0, 0.9077], ["Pd", "4i", 0.366, 0, 0.8251], ["Pd", "4i", 0.4557, 0, 0.2699], ["Pt", "4i", 0.2751, 0, 0.3679], ["Ga", "2a", 0, 0, 0]], "relaxed_in": "r²SCAN", "before_relaxation": {"source": "a calculated one from the Alexandria database", "space_group": "C2/m", "cell": {"a": 14.185, "b": 3.959, "c": 6.195, "beta": 105.11}, "sites": [["Pd", "4i", 0.0897, 0, 0.4455], ["Pd", "4i", 0.1803, 0, 0.9084], ["Pd", "4i", 0.3655, 0, 0.8237], ["Pd", "4i", 0.4556, 0, 0.2696], ["Pt", "4i", 0.275, 0, 0.3674], ["Ga", "2a", 0, 0, 0]]}}, "notes_on_the_results": {"notes": ["The relaxed crystal is itself among the listed phases, one from Alexandria.", "No lower state came from starting with parallel or opposed spins."]}, "run_times": {"relaxation_and_ground_state": ["The learned potential PET-MAD, first guess at the structure, which DFT may not use (11 atoms): 9 s on 4 vCPUs (AMD EPYC).", "r²SCAN single point, 4 runs (11 atoms): from 15 s (200 k-points, light settings) to 19 s (72 k-points, spin-polarised) on 4 vCPUs (AMD EPYC), summing to 69 s.", "r²SCAN single point, 18 runs: from 9 s (11 atoms, 200 k-points, spin-polarised, light settings) to 34 s (22 atoms, 120 k-points, spin-polarised, light settings) on 16 vCPUs (AMD EPYC), summing to 4.9 min.", "r²SCAN relaxation, 2 runs (11 atoms, 5 steps): 13 s (240 k-points) and 26 s (600 k-points) on 16 vCPUs (AMD EPYC).", "r²SCAN single point with band energies (11 atoms, 315 k-points, bands at 372 k-points): 19 s on 16 vCPUs (AMD EPYC).", "r²SCAN single point with density of states (11 atoms, 135 k-points, 1,080-point k-mesh for the density of states): 10 s on 16 vCPUs (AMD EPYC).", "r²SCAN+SOC single point with density of states (11 atoms, 135 k-points, 1,080-point k-mesh for the density of states): 54 s on 16 vCPUs (AMD EPYC).", "Together these used 1.9 vCPU-hours."]}}